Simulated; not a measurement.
{"series": "Hf(CH3O)(MeCp)2(CH3)* + H* → Hf(CH3O)(MeCp)2* + CH4* (MeCp is methylcyclopentadienyl, C6H7), on the clean faces of conductors", "what_changes": "the face", "about": "These values are gathered from the members' own records, and the series may have further members that aren't given here. A pair of members is compared in the methods that have both. The methods disagree on it if two put it in opposite orders, each by more than any stated margin, and it's otherwise too close to tell if one is within that margin. Signs are counted likewise. A percentage is null where the mean size is within the margin. Agreement between methods doesn't show that they're right.", "quantities": [{"quantity": "the reaction's energy, in eV", "methods_and_checks": ["Plane-wave PAW DFT. rev-vdW-DF2 made the structures and vibrations, from starts that learned potentials proposed, and r²SCAN+rVV10, optB88-vdW and RPBE are single points on those structures. optB88-vdW is close kin to rev-vdW-DF2, so their agreement shows little, and RPBE has no dispersion, so it binds large fragments too weakly. A star marks what is adsorbed. Each fragment is alone in its cell on a clean face, where a film that grows is crowded and rough. Energies are electronic, with no zero-point energy unless they say so. Against 9 binding energies of H, O and small molecules on Ru, Rh and Ir, derived from measurements, the mean absolute error was 0.33 eV (29% of the mean size) in rev-vdW-DF2, 0.49 (43%) in r²SCAN+rVV10, 0.33 (29%) in optB88-vdW and 0.29 (25%) in RPBE. In rev-vdW-DF2, all of them were too strong. RPBE's error is mostly that of NH₃ and two alkanes, which it binds too weakly or not at all. In rev-vdW-DF2, 7 differences between them of over 0.2 eV (0.61 on average) were 25% off, and 100% had the right sign. So rev-vdW-DF2 missed our pass mark (0.2 eV and 25%, with differences under 50% off and 85% right in sign). Trends between faces are barely tested. No measured case had a halogen, a precursor or a large ligand, or was on Mo or a compound. In all 26 whole reactions that were checked against tabulated enthalpies (of metal halides, carbonyls and RuO₄), all four methods put the way from the gaseous precursor to the film too far uphill, by a mean 1.6 to 1.9 eV a molecule (47% to 57% of the mean size). Their spread doesn't show this error, and how it's shared among the steps is unknown."], "members": [{"member": "HfN(100)", "r²SCAN+rVV10": 0.22, "optB88-vdW": 0.16, "RPBE": 0.01}, {"member": "HfSi(210)", "rev-vdW-DF2": -0.84, "r²SCAN+rVV10": -0.87, "optB88-vdW": -0.8, "RPBE": -0.96}]}, {"quantity": "the barrier, as the rise from the reactants to the highest of them, the top and the products, in eV"}]}